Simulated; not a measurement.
{"formula": "ZrPd7", "space_group": "Fm-3m", "property": "plasma frequency and Fermi velocity", "method": {"name": "r²SCAN", "program": "The DFT code and BoltzTraP2 26.3.1", "known_error": "In our tests on 28 metals, its plasma frequencies missed the measured ones by 13% in the median and were mostly too high, most of all in the magnets Fe and FeSn, at 1.7 and 2.6 times the measured."}, "notes": ["BoltzTraP2 interpolated the bands from 165 irreducible k-points. The sums over the Fermi surface are at 300 K, without spin–orbit coupling. The plasma frequency is Drude's, unscreened. All electrons are taken to have one mean free path λ, which isn't calculated. Correlations that make electrons heavier are left out."], "caution": "The crystal's structure or ground state is in some doubt; see the notes after the results.", "values": {"plasma_frequency_eV": 4.55, "rms_fermi_velocity_1e5_m_per_s": 4.4, "resistivity_times_mean_free_path_1e-16_ohm_m2": 12.2}, "structure": {"cell": {"a": 7.911}, "sites": [["Zr", "4a", 0, 0, 0], ["Pd", "4b", 0.5, 0.5, 0.5], ["Pd", "24d", 0, 0.25, 0.25]], "relaxed_in": "r²SCAN", "starting_structure": "a calculated one from the Alexandria database"}, "ground_state": {"method": "r²SCAN", "program": "dft", "energy_above_hull_meV_per_atom": 56, "magnetic_order": "none"}, "notes_on_the_results": {"notes": ["On their own k-mesh, these sums have 0.63 states per eV and atom at the Fermi level.", "The remaining notes are on the crystal's structure and ground state.", "Another structure of this formula, one from Alexandria in space group I4/mmm, lies 44 meV per atom below the crystal."]}, "run_times": {"this_property": ["r²SCAN single point with band energies, 3 runs (8 atoms, 7×7×7 k-mesh): from 10 s (bands at 35 k-points) to 30 s (bands at 165 k-points) on 4 vCPUs (Intel Xeon), summing to 54 s.", "r²SCAN single point with band energies, 2 runs (8 atoms, 7×7×7 k-mesh, bands at 320 k-points): 10 to 13 s each on 16 vCPUs.", "BoltzTraP2, band interpolation and Boltzmann transport, 3 runs (8 atoms, 15 bands): from 6 s (35 irreducible k-points) to 9 s (165 irreducible k-points) on 4 vCPUs (AMD EPYC), summing to 24 s.", "Together these used 11 vCPU-minutes."]}}